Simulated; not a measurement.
{"formula": "WPdPt6", "space_group": "P4/mmm", "property": "relaxed structure and formation energy", "method": {"name": "r²SCAN", "program": "our DFT code", "known_error": "On alloys and other crystals with few anions or none in our tests, it missed measured formation enthalpies by 0.05 eV per atom and volumes by 1.5% on average. Its competing phases and elements may have used any of our builds. Put on one zero, their energies agreed within 0.13 meV per atom in nine of ten, but about one magnetic run in fifty ended in another state."}, "notes": ["A learned potential took the relaxation's first steps, and DFT finished it. No distortion of lower symmetry was looked for, except any that an order of spins or orbitals brings, so the crystal may be unstable against one.", "The values with spin–orbit coupling rest on a further run, with no atom moved. All the others leave it out. In our tests on six compounds, our DFT code and VASP differed by 0.01 eV per atom on average in the coupling's effect on the formation energy.", "The hull is built from a list of measured and predicted phases of these elements, in the same method. Most of those were relaxed by a learned potential and then loosely by DFT, which in a few left the potential's cell as it was.", "In our tests the cohesive energies of 22 transition metals missed by 0.4 eV per atom on average, and a compound carries its elements' errors in proportion.", "The states at the Fermi level are averaged over about 0.1 eV.", "A label such as Pt1 counts that element's sites, in the structure's order.", "The formation energy is relative to bcc W, fcc Pd (ferromagnetic in r²SCAN, unlike the real metal; the moments lower that metal by about 10 meV per Pd atom) and fcc Pt.", "Our list of phases has no other structure of this formula, so none was compared."], "structure": {"cell": {"a": 3.94, "c": 7.839}, "sites": [["W", "1a", 0, 0, 0], ["Pd", "1b", 0, 0, 0.5], ["Pt", "1c", 0.5, 0.5, 0], ["Pt", "1d", 0.5, 0.5, 0.5], ["Pt", "4i", 0, 0.5, 0.2411]], "relaxed_in": "r²SCAN", "before_relaxation": {"source": "a calculated one from the Alexandria database", "space_group": "P4/mmm", "cell": {"a": 3.975, "c": 7.882}, "sites": [["W", "1a", 0, 0, 0], ["Pd", "1b", 0, 0, 0.5], ["Pt", "1c", 0.5, 0.5, 0], ["Pt", "1d", 0.5, 0.5, 0.5], ["Pt", "4i", 0, 0.5, 0.2415]]}}, "values": {"formation_energy_eV_per_atom": -0.207, "energy_above_hull_meV_per_atom": 5, "cohesive_energy_eV_per_atom": 5.98, "band_gap_eV": 0.0, "states_at_fermi_level_per_eV_per_atom": 0.75, "unenhanced_sommerfeld_coefficient_mJ_per_K2_per_mol_of_atoms": 1.76, "density_g_per_cm3": 19.94, "volume_Å3_per_atom": 15.21, "magnetic_order": "none", "formation_energy_with_spin_orbit_eV_per_atom": -0.192, "band_gap_with_spin_orbit_eV": 0.0, "states_at_fermi_level_with_spin_orbit_per_eV_per_atom": 0.75, "dimensions_of_bonding": 3, "is_polar": false, "nearest_neighbours_Å": {"Pt–Pt": 2.73, "W–Pt": 2.73, "Pd–Pt": 2.79}, "neighbours": {"W": "12 Pt (8 at 2.73 and 4 at 2.79 Å) [cuboctahedron]", "Pd": "12 Pt (4 at 2.79 and 8 at 2.83 Å) [cuboctahedron]", "Pt1": "8 Pt at 2.73 Å and 4 W at 2.79 Å [cuboctahedron]", "Pt2": "4 Pd at 2.79 Å and 8 Pt at 2.83 Å [cuboctahedron]", "Pt3": "2 W at 2.73 Å, 8 Pt (2 at 2.73, 4 at 2.79 and 2 at 2.83 Å) and 2 Pd at 2.83 Å [cuboctahedron]"}, "shortest_distances_of_other_pairs_Å": {"W–Pd": 3.92, "W–W": 3.94, "Pd–Pd": 3.94}, "lowest_mixture_of_other_formulas": [{"formula": "WPt8", "space_group": "I4/mmm", "share_of_atoms": 0.45, "formation_energy_eV_per_atom": -0.208, "structure_is_from": "OQMD"}, {"formula": "WPd5Pt6", "space_group": "Immm", "share_of_atoms": 0.3, "formation_energy_eV_per_atom": -0.165, "structure_is_by_analogy": true}, {"formula": "WPt4", "space_group": "I4/m", "share_of_atoms": 0.25, "formation_energy_eV_per_atom": -0.276, "structure_is_by_analogy": true}], "energy_above_that_mixture_meV_per_atom": 5}, "notes_on_the_results": {"notes": ["No lower state came from starting with parallel or opposed spins."]}, "run_times": {"relaxation_and_ground_state": ["The learned potential PET-MAD, first guess at the structure, which DFT may not use (8 atoms): 9 s on 4 vCPUs (AMD EPYC).", "Our DFT code, r²SCAN single point, 20 runs: from 8 s (8 atoms, 294 k-points, light settings) to 37 s (16 atoms, 196 k-points, spin-polarised, light settings) on 4 vCPUs (AMD EPYC), summing to 5.8 min.", "Our DFT code, r²SCAN single point (16 atoms, 150 k-points, spin-polarised, light settings): 14 s on 16 vCPUs (AMD EPYC).", "Our DFT code, r²SCAN relaxation (8 atoms, 294 k-points, 4 steps): 15 s on 4 vCPUs (AMD EPYC).", "Our DFT code, r²SCAN single point with band energies (8 atoms, 384 k-points, bands at 186 k-points): 18 s on 4 vCPUs (AMD EPYC).", "Our DFT code, r²SCAN single point with density of states (8 atoms, 144 k-points, 1,152-point k-mesh for the density of states): 16 s on 4 vCPUs (AMD EPYC).", "Our DFT code, r²SCAN+SOC single point with density of states (8 atoms, 144 k-points, 1,152-point k-mesh for the density of states): 19 s on 16 vCPUs (AMD EPYC).", "Together these used 36 vCPU-minutes."]}}